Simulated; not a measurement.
{"formula": "MnPt4", "space_group": "C2/m", "property": "magnetic ground state among collinear orders", "method": {"name": "r²SCAN", "program": "dft", "known_error": "On metals of V to Ni other than oxides and halides in our tests, it told rightly whether a magnet has a net moment or is an antiferromagnet in 82 of 96, made strong magnets' net moments 14% too large on average, and gave moments to 13 of 22 that have no magnetic order. Its competing phases and elements may have used any of our builds. Put on one zero, their energies agreed within 0.13 meV per atom in nine of ten, but about one magnetic run in fifty ended in another state."}, "notes": ["The moments are spins alone, and a site's is that within a sphere whose radius is about 0.4 of its atom's shortest bond.", "A label such as Pt2 counts that element's sites, in the structure's order.", "The values with spin–orbit coupling rest on a further run, with no atom moved and the spins started along c. All the others leave it out.", "Plain r²SCAN's moments in the antiferromagnetic metals that we tested were about right where the measured ones are large, but 1 to 2 μB too high where those are about 2 μB or less. Plain r²SCAN also gives moments, small or large, to many metals that have no magnetic order."], "caution": "Some of these results are doubtful; see the notes after them.", "structure": {"cell": {"a": 14.203, "b": 3.912, "c": 5.524, "beta": 101.09}, "sites": [["Mn", "4i", 0.3996, 0, 0.2007], ["Pt", "2a", 0, 0, 0], ["Pt", "2c", 0, 0, 0.5], ["Pt", "4i", 0.1957, 0, 0.5999], ["Pt", "4i", 0.2004, 0, 0.1001], ["Pt", "4i", 0.4006, 0, 0.7044]], "relaxed_in": "r²SCAN", "starting_structure": "a calculated one from the Alexandria database"}, "values": {"magnetic_order": "antiferromagnetic", "kind_of_order_is_decided_in_this_method": true, "net_moment_μB_per_formula_unit": 0.0, "site_moments_μB": {"Mn": [4.08, -4.08], "Pt2": [0.27, -0.27, 0.0], "Pt1": [0.17, -0.17], "Pt5": [0.22, -0.22, 0.03, -0.03], "Pt3": [0.18, -0.18, 0.05, -0.05], "Pt4": [0.15, -0.15, 0.0]}, "with_spin_orbit": {"sizes_of_spin_moments_μB": {"Mn": 4.06, "Pt": {"from": 0.0, "to": 0.25}}}, "without_it_on_the_same_k_points": {"sizes_of_spin_moments_μB": {"Mn": 4.08, "Pt": {"from": 0.0, "to": 0.28}}}, "list_of_orders_from_another_structure_or_filling": [{"order": "parallel spins", "energy_meV_per_magnetic_atom": 0}, {"order": "spins opposed in half of the Mn–Mn pairs at 3.96 Å and none at 4.62 Å", "energy_meV_per_magnetic_atom": 10.1}, {"order": "the ground state's order (spins opposed in 1/4 of the Mn–Mn pairs at 3.96 Å and half at 4.62 Å)", "energy_meV_per_magnetic_atom": 10.5}, {"order": "spins opposed in half of the Mn–Mn pairs at 3.96 Å and all at 4.62 Å", "energy_meV_per_magnetic_atom": 12.6}, {"order": "spins opposed in all of the Mn–Mn pairs at 3.96 Å and none at 4.62 Å", "energy_meV_per_magnetic_atom": 13.1}]}, "ground_state": {"method": "r²SCAN", "program": "dft", "energy_above_hull_meV_per_atom": 13}, "notes_on_the_results": {"notes": ["By their coarse meshes of k-points, the list's energies can be several meV off.", "The runs in the list of orders had another structure, spin state or filling of the orbitals than the ground state, so their energies don't measure the coupling of its spins.", "The crystal's relaxation began in space group Imma with 10 atoms in the primitive cell, and didn't keep that symmetry.", "Spins are parallel out to 3.91 Å, and opposed in 1/4 of the Mn–Mn pairs at 3.93 Å and in half at 4.81 Å.", "This is the lowest state found from ten collinear starts. The list's distances and energies, per Mn, are from rougher runs with fewer k-points, on the structure to which parallel spins first relaxed. With the two compared states relaxed and with the full k-points, this state lies 16.7 meV per Mn below parallel spins. The list leaves out further states, from +15.3 up.", "This order ends lower than in the list, after a relaxation that strains the crystal by up to 10.2% and shifts atoms by up to 0.57 Å.", "Parallel spins gain 318 meV per Mn by a distortion that changes the crystal's symmetry, to which an opposed order led, and the comparison allows for that."]}}